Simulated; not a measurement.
{"formula": "Ba3P2Se8", "space_group": "P-3m1", "property": "band gap", "method": {"name": "HSE06, without phonons or spin–orbit coupling, but for the values that name the coupling", "program": "dft", "known_error": "In our tests on 150 semiconductors to which it gave 1 to 4 eV, HSE06 missed the measured gap by 0.3 eV on average, and was up to about 1 eV too narrow in ionic ones."}, "caution": "The crystal's structure or ground state is in some doubt; see the notes after the results.", "structure": {"cell": {"a": 6.94, "c": 9.024}, "sites": [["Ba", "1a", 0, 0, 0], ["Ba", "2d", "1/3", "2/3", 0.3751], ["P", "2d", "1/3", "2/3", 0.7847], ["Se", "2d", "1/3", "2/3", 0.0243], ["Se", "6i", 0.1648, 0.8352, 0.6893]], "relaxed_in": "r²SCAN+rVV10", "starting_structure": "a guess, made by putting other elements into another crystal's structure, and relaxing or resizing it with learned potentials"}, "values": {"band_gap_eV": 1.48, "gap_type": "indirect, but nearly direct", "valence_top_at": "Γ", "conduction_bottom_at": "A", "least_direct_gap_eV": 1.49, "least_direct_gap_at": "A", "band_gap_with_spin_orbit_eV": 1.48}, "ground_state": {"method": "r²SCAN+rVV10", "program": "dft", "energy_above_hull_meV_per_atom": 29, "band_gap_eV": 0.94, "magnetic_order": "none"}, "notes_on_the_results": {"notes": ["Spin–orbit coupling doesn't change the gap in r²SCAN on this structure, and so is taken not to change HSE06's.", "The remaining notes are on the crystal's structure and ground state.", "Another structure of this formula, one from the Materials Project in space group P2_1/c, lies 22 meV per atom below the crystal."]}, "run_times": {"this_property": ["HSE06 single point with band energies (13 atoms, 48 k-points, bands at 2 k-points): 44 s on 16 vCPUs (AMD EPYC).", "r²SCAN single point, 2 runs (13 atoms): 11 s (36 k-points) and 20 s (108 k-points) on 4 vCPUs (AMD EPYC).", "r²SCAN single point with band energies (13 atoms, 72 k-points, bands at 60 k-points): 14 s on 16 vCPUs (AMD EPYC).", "r²SCAN single point with band energies (13 atoms, 72 k-points, bands at 8 k-points): 17 s on 4 vCPUs (AMD EPYC).", "r²SCAN+SOC single point with band energies (13 atoms, 48 k-points, with a search for the band edges over many further k-points): 23 s on 16 vCPUs (AMD EPYC).", "Together these used 25 vCPU-minutes.", "Of these, the runs added for a study of the band edges with spin–orbit coupling (methods run: r²SCAN, r²SCAN+SOC) used 13 vCPU-minutes.", "A calculation may also rest on runs that weren't added for it."]}}